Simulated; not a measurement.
{"material": "amorphous SiO₂/largely crystalline HfO₂ with an oxide layer of 75% Ge and 25% Th", "family": "dipole layers between amorphous silica and largely crystalline hafnia", "design": {"dopant": "Ge", "codopant": "Th", "share": 25}, "added_cations_1e14_per_cm2": {"Ge": 5.44, "Th": 1.81}, "method": "Learned potentials made this structure. NEP89 quenched the two films, and PET-MAD relaxed them, and then, with every mass set to 25 u, melted the middle of the stack at 5000 K, held it at 3200 K for 4.5 ps, cooled it to 1400 K in 9 ps and then to 100 K, and relaxed it. r²SCAN at 500 eV (PAW, Γ point, dipole correction) then relaxed it for up to 12 steps, towards 0.12 eV/Å. Atoms tagged 0 stayed where the potentials put them, and those tagged 2 moved as one body. The undoped stacks' and crystalline oxides' values were calculated beforehand in the DFT code, with the same PAW files. A threshold shift is the vacuum step of a blank, which is the same stack with a layer of HfO₂, less this stack's.", "check_against_measurements": "This method missed its check: for six elements, differences between mean shifts were 0.32 V off, where 0.25 was allowed and predicting no change gives 0.44. That supports a large change's direction, and not its size. The other quantities are unchecked. No measured shift was compared for Ge. No measured shift was compared for Th.", "limits": "There is no silicon channel, gate metal or fixed charge, and the layer was put at the interface by hand. The potentials have no explicit long-range electrostatics. PET-MAD's energies favour large dipoles more than r²SCAN's do, so it probably exaggerates differences between layers. The slab's free faces can set its gap. The melt's height is fixed by an assumed volume for each oxide, which the added thickness mostly repeats.", "note": "This is one small glass. Its step scatters from glass to glass by 0.6 to 1.2 V, depending on the layer, so only the mean of many is a prediction. A state's shares are as the DFT code divides it among the atoms, and another division would give other shares.", "zero_of_the_shifts": "The blank only adds HfO₂ to HfO₂, which should shift nothing, yet its vacuum step lies 0.26 ± 0.05 V from that of the stack with no layer, for an unknown cause. So the zero of these shifts is unsure by about that much, and those from the blank were mostly more negative than the measured ones. This layer's mean shift is negative from the blank and positive from the stack with no layer, so the calculation doesn't show which way it moves a threshold.", "threshold_shift_of_all_cells_V": {"mean": -0.106, "standard_error": 0.07, "cells": 124, "mean_from_the_stack_with_no_layer": 0.166}, "r2SCAN": {"vacuum_step_hafnia_less_silica_eV": -2.298, "slab_gap_eV": 2.089, "highest_filled_state_shares": {"O": 0.47, "Si": 0.03, "Hf": 0.0, "Ge": 0.49, "Th": 0.01}, "lowest_empty_state_shares": {"O": 0.77, "Si": 0.0, "Hf": 0.18, "Ge": 0.05, "Th": 0.0}, "threshold_shift_V": 1.003, "largest_force_left_eV_per_angstrom": 0.999, "dopants": {"Ge": {"effective_coordination_number": 3.75, "oxygen_bond_angstrom": 1.791, "share_of_its_oxygens_on_Si": 0.32, "share_of_its_oxygens_on_Hf": 0.59}, "Th": {"effective_coordination_number": 4.54, "oxygen_bond_angstrom": 2.246, "share_of_its_oxygens_on_Si": 0.9, "share_of_its_oxygens_on_Hf": 0.0}}, "Si_O_Si_bridges": 40, "oxygens_on_one_Si": 16, "O_O_bonds": 1}, "structure_from_the_learned_potentials": {"cell_angstrom": [10.5, 10.5, 29.0], "elements": "O O Si O O O O Si O O O Si O O O Si O Si Si O O O O O O O Si O Si Si O O O Si O O Si O Si O Si O O O O Si O O Si O Si O O O O Si O O Si O O Si Si O O Si Si O Si Si O O O O Hf O O O O O O O O O Hf Hf O Hf Hf O O Hf O Hf O O O Hf O Hf Hf O O O O O O Hf Hf O O O Hf Hf O O Hf O Hf O O Hf O O O Hf O O O O Hf Hf O Hf O O O Hf O O O O Hf Hf Ge O O O Ge O O Ge O O O O Ge O O O O Th Ge O O Ge Th O", "tags": "100010011000011001001011001001101010111110011001111100111000010011110011221211122212221211122112112121212221221112121211222212211112221121112121111111111111111111111111", "positions_angstrom": [[7.278, 0.032, 7.683], [10.329, 9.98, 5.359], [3.38, 1.358, 6.062], [6.757, 5.049, 8.256], [0.961, 9.511, 9.715], [6.169, 8.656, 5.558], [4.841, 9.188, 7.741], [2.184, 9.232, 10.75], [3.508, 8.636, 16.596], [3.032, 5.545, 5.134], [8.821, 7.913, 5.435], [7.364, 7.682, 6.102], [7.902, 3.769, 6.287], [6.293, 8.882, 9.673], [3.133, 2.251, 10.477], [0.332, 0.782, 6.177], [10.494, 8.426, 7.467], [4.14, 2.115, 9.131], [10.331, 9.633, 8.556], [9.469, 2.91, 8.283], [8.457, 4.194, 10.444], [4.723, 3.605, 8.883], [5.966, 4.842, 10.789], [5.416, 1.178, 9.447], [10.488, 4.592, 6.579], [1.016, 7.548, 5.168], [9.204, 2.86, 9.885], [3.54, 8.05, 5.796], [9.413, 3.357, 6.722], [3.98, 5.984, 13.573], [7.792, 5.809, 12.393], [0.295, 0.471, 7.781], [0.038, 2.729, 10.734], [10.304, 8.426, 5.837], [1.694, 8.057, 11.703], [1.853, 0.997, 5.741], [10.256, 9.849, 14.175], [4.84, 6.604, 9.081], [2.913, 1.563, 11.996], [4.585, 9.967, 14.517], [0.802, 2.166, 14.238], [9.912, 2.078, 5.855], [6.963, 6.157, 5.798], [8.112, 1.613, 9.976], [1.099, 4.836, 9.136], [3.625, 4.202, 5.9], [1.872, 6.428, 7.299], [9.567, 10.18, 12.759], [7.42, 9.19, 8.53], [3.549, 8.77, 9.974], [5.485, 5.044, 9.274], [0.812, 0.548, 14.467], [3.558, 1.579, 7.669], [3.666, 2.724, 5.21], [3.32, 5.07, 12.37], [4.83, 8.275, 9.14], [2.52, 0.036, 11.666], [4.324, 0.111, 5.595], [2.386, 6.914, 5.815], [5.187, 4.408, 6.267], [7.48, 7.823, 7.702], [6.989, 7.092, 12.973], [4.714, 9.126, 6.14], [2.556, 3.998, 7.123], [5.407, 6.699, 13.153], [7.348, 4.495, 11.597], [1.399, 7.395, 13.175], [9.826, 2.804, 14.069], [6.7, 4.818, 6.644], [1.29, 4.928, 7.535], [7.772, 7.596, 14.292], [8.878, 9.421, 9.321], [6.393, 5.63, 23.802], [1.143, 8.384, 22.041], [2.428, 2.428, 17.256], [1.134, 5.657, 21.85], [3.749, 1.157, 16.537], [2.839, 7.13, 13.868], [8.521, 4.299, 18.072], [4.647, 8.386, 22.03], [4.645, 0.411, 21.845], [6.393, 0.38, 23.797], [9.453, 7.342, 16.714], [2.89, 5.632, 23.796], [9.896, 9.504, 22.339], [8.141, 1.667, 23.434], [9.889, 4.337, 20.307], [8.142, 6.916, 23.432], [1.085, 0.32, 19.533], [2.879, 1.57, 19.254], [2.556, 6.45, 18.746], [4.643, 1.669, 23.428], [4.642, 3.135, 22.039], [4.633, 0.712, 19.775], [3.792, 3.917, 17.537], [9.893, 8.069, 23.866], [7.855, 7.368, 19.163], [7.962, 0.53, 19.788], [6.391, 8.072, 23.854], [4.611, 5.361, 19.271], [4.642, 6.921, 23.423], [9.564, 1.726, 19.522], [6.39, 2.821, 23.863], [6.375, 4.732, 20.176], [1.139, 3.132, 22.039], [9.89, 5.627, 23.802], [8.149, 8.381, 22.041], [3.092, 8.344, 18.514], [9.888, 4.251, 22.332], [9.889, 2.819, 23.859], [7.019, 1.033, 14.234], [6.314, 10.179, 16.571], [8.256, 5.443, 19.644], [2.889, 4.252, 22.332], [0.783, 1.254, 17.745], [2.896, 8.071, 23.853], [6.431, 8.537, 18.295], [9.896, 0.379, 23.811], [9.737, 2.785, 17.879], [5.767, 5.322, 17.616], [2.89, 2.82, 23.859], [2.896, 9.504, 22.328], [8.148, 0.405, 21.854], [4.644, 5.656, 21.846], [9.875, 9.7, 20.202], [1.141, 1.668, 23.431], [2.897, 0.38, 23.796], [4.695, 9.861, 18.31], [8.444, 1.906, 16.375], [6.396, 9.672, 20.244], [7.86, 3.303, 14.641], [6.393, 4.252, 22.333], [8.139, 3.128, 22.039], [1.14, 6.918, 23.43], [10.263, 6.65, 19.419], [6.342, 1.663, 19.48], [8.14, 5.655, 21.85], [1.186, 5.199, 19.618], [6.705, 7.5, 16.675], [2.866, 9.66, 20.188], [1.138, 0.409, 21.85], [5.737, 0.103, 12.022], [6.399, 9.504, 22.328], [9.712, 8.268, 18.45], [8.056, 6.8, 15.821], [4.224, 5.218, 14.986], [6.044, 3.235, 15.545], [7.26, 8.297, 11.963], [7.741, 0.365, 15.814], [0.655, 6.01, 12.762], [8.128, 5.107, 15.325], [4.437, 10.093, 16.28], [4.9, 7.38, 19.143], [8.207, 9.799, 18.182], [7.236, 3.322, 12.702], [1.684, 2.389, 12.765], [6.854, 1.707, 8.366], [9.1, 9.869, 15.355], [4.112, 1.856, 13.049], [0.526, 8.422, 14.093], [1.123, 9.115, 18.357], [7.797, 10.328, 11.568], [5.322, 0.692, 13.569], [1.595, 2.829, 15.465], [2.976, 4.4, 20.242], [5.04, 4.418, 16.322], [1.372, 4.48, 11.356], [0.955, 3.861, 18.111]]}, "structure_after_r2SCAN": {"cell_angstrom": [10.5, 10.5, 29.0], "elements": "O O Si O O O O Si O O O Si O O O Si O Si Si O O O O O O O Si O Si Si O O O Si O O Si O Si O Si O O O O Si O O Si O Si O O O O Si O O Si O O Si Si O O Si Si O Si Si O O O O Hf O O O O O O O O O Hf Hf O Hf Hf O O Hf O Hf O O O Hf O Hf Hf O O O O O O Hf Hf O O O Hf Hf O O Hf O Hf O O Hf O O O Hf O O O O Hf Hf O Hf O O O Hf O O O O Hf Hf Ge O O O Ge O O Ge O O O O Ge O O O O Th Ge O O Ge Th O", "tags": "100010011000011001001011001001101010111110011001111100111000010011110011221211122212221211122112112121212221221112121211222212211112221121112121111111111111111111111111", "positions_angstrom": [[7.291, 0.008, 7.64], [10.329, 9.98, 5.359], [3.38, 1.358, 6.062], [6.757, 5.049, 8.256], [0.947, 9.486, 9.727], [6.169, 8.656, 5.558], [4.841, 9.188, 7.741], [2.185, 9.138, 10.714], [3.41, 8.235, 16.267], [3.032, 5.545, 5.134], [8.821, 7.913, 5.435], [7.364, 7.682, 6.102], [7.902, 3.769, 6.287], [6.311, 8.866, 9.674], [3.145, 2.181, 10.471], [0.332, 0.782, 6.177], [10.494, 8.426, 7.467], [4.158, 2.097, 9.11], [10.331, 9.633, 8.556], [9.469, 2.91, 8.283], [8.627, 4.076, 10.546], [4.723, 3.605, 8.883], [6.062, 4.691, 10.773], [5.409, 1.149, 9.406], [10.488, 4.592, 6.579], [1.016, 7.548, 5.168], [9.207, 2.695, 9.857], [3.54, 8.05, 5.796], [9.413, 3.357, 6.722], [3.852, 5.685, 13.408], [7.773, 5.719, 12.393], [0.295, 0.471, 7.781], [0.058, 2.406, 10.64], [10.304, 8.426, 5.837], [1.688, 7.947, 11.653], [1.853, 0.997, 5.741], [10.292, 9.563, 14.105], [4.883, 6.572, 9.146], [2.952, 1.433, 11.952], [4.47, 9.746, 14.239], [0.871, 1.793, 14.167], [9.912, 2.078, 5.855], [6.963, 6.157, 5.798], [8.072, 1.52, 9.96], [1.051, 4.79, 9.118], [3.625, 4.202, 5.9], [1.872, 6.428, 7.299], [9.617, 10.014, 12.724], [7.414, 9.191, 8.502], [3.536, 8.68, 9.935], [5.516, 5.005, 9.287], [0.925, 0.188, 14.467], [3.558, 1.579, 7.669], [3.666, 2.724, 5.21], [3.271, 4.776, 12.213], [4.848, 8.247, 9.123], [2.604, -0.101, 11.648], [4.324, 0.111, 5.595], [2.386, 6.914, 5.815], [5.187, 4.408, 6.267], [7.48, 7.823, 7.702], [6.812, 6.908, 12.955], [4.714, 9.126, 6.14], [2.556, 3.998, 7.123], [5.283, 6.385, 13.078], [7.424, 4.364, 11.598], [1.335, 7.151, 13.031], [9.833, 2.306, 14.144], [6.7, 4.818, 6.644], [1.29, 4.928, 7.535], [7.41, 7.316, 14.425], [8.873, 9.394, 9.308], [6.271, 5.036, 23.454], [1.021, 7.79, 21.693], [2.41, 2.075, 17.122], [1.013, 5.062, 21.502], [3.767, 0.765, 16.483], [2.739, 6.814, 13.767], [8.416, 3.985, 17.706], [4.525, 7.792, 21.682], [4.524, -0.184, 21.497], [6.271, -0.214, 23.449], [9.251, 6.871, 16.504], [2.769, 5.037, 23.448], [9.774, 8.91, 21.991], [8.019, 1.073, 23.086], [9.759, 3.746, 19.863], [8.02, 6.322, 23.084], [0.947, -0.121, 19.259], [2.735, 1.152, 19.119], [2.429, 6.037, 18.505], [4.521, 1.074, 23.08], [4.52, 2.54, 21.691], [4.478, 0.245, 19.488], [3.974, 3.591, 17.407], [9.771, 7.474, 23.518], [7.704, 6.953, 18.798], [7.87, 0.065, 19.485], [6.269, 7.477, 23.506], [4.465, 4.915, 19.12], [4.521, 6.326, 23.075], [9.564, 1.152, 19.406], [6.269, 2.227, 23.515], [6.251, 4.239, 19.782], [1.017, 2.537, 21.691], [9.768, 5.032, 23.454], [8.027, 7.786, 21.693], [2.94, 7.922, 18.16], [9.766, 3.656, 21.984], [9.768, 2.225, 23.511], [7.038, 0.601, 14.286], [6.203, 9.396, 16.265], [8.138, 5.03, 19.317], [2.767, 3.658, 21.984], [0.728, 0.959, 17.536], [2.774, 7.476, 23.505], [6.265, 8.144, 18.034], [9.774, -0.216, 23.463], [9.691, 2.475, 17.918], [5.872, 5.093, 17.161], [2.768, 2.226, 23.511], [2.774, 8.909, 21.98], [8.026, -0.189, 21.506], [4.522, 5.062, 21.498], [9.717, 9.141, 19.866], [1.019, 1.073, 23.083], [2.775, -0.215, 23.448], [4.552, 9.383, 18.072], [8.316, 1.422, 16.525], [6.354, 9.103, 19.866], [7.906, 2.744, 14.534], [6.271, 3.658, 21.985], [8.017, 2.533, 21.691], [1.018, 6.324, 23.082], [10.084, 6.206, 19.194], [6.23, 1.162, 19.268], [8.018, 5.061, 21.502], [1.074, 4.821, 19.349], [6.306, 6.372, 16.548], [2.738, 9.16, 19.854], [1.016, -0.185, 21.502], [5.812, 0.226, 11.875], [6.277, 8.909, 21.98], [9.611, 7.838, 18.189], [7.988, 6.195, 15.584], [4.045, 4.876, 14.836], [5.975, 2.767, 15.345], [7.035, 8.235, 12.126], [7.757, -0.168, 15.931], [0.559, 5.812, 12.573], [8.159, 4.594, 15.069], [4.338, 9.692, 15.975], [4.792, 6.897, 18.756], [8.109, 9.427, 17.766], [7.325, 3.14, 12.673], [1.643, 2.133, 12.716], [6.838, 1.676, 8.33], [9.161, 9.504, 15.305], [4.086, 1.734, 13.088], [0.468, 8.101, 14.027], [0.988, 8.703, 18.019], [7.842, 10.15, 11.507], [5.328, 0.54, 13.472], [1.733, 2.517, 15.326], [2.858, 3.916, 19.911], [4.971, 3.99, 15.964], [1.297, 4.219, 11.224], [0.939, 3.526, 17.827]]}, "run_times": ["melt and quench of 2 cells with the learned potential PET-MAD, 64 runs (168 atoms): 2,076 to 5,942 s each on 4 vCPUs (AMD EPYC, Intel Xeon).", "r²SCAN relaxation, 127 runs (168 atoms): 163 to 1,431 s each on 16 vCPUs (AMD EPYC, Intel Xeon).", "HSE06 single point, 4 runs (168 atoms): 518 to 877 s each on 16 vCPUs (AMD EPYC, Intel Xeon)."]}